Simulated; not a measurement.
{"material": "amorphous SiO₂/largely crystalline HfO₂ with an oxide layer of 75% Ge and 25% Th", "family": "dipole layers between amorphous silica and largely crystalline hafnia", "design": {"dopant": "Ge", "codopant": "Th", "share": 25}, "added_cations_1e14_per_cm2": {"Ge": 5.44, "Th": 1.81}, "method": "Learned potentials made this structure. NEP89 quenched the two films, and PET-MAD relaxed them, and then, with every mass set to 25 u, melted the middle of the stack at 5000 K, held it at 3200 K for 4.5 ps, cooled it to 1400 K in 9 ps and then to 100 K, and relaxed it. r²SCAN at 500 eV (PAW, Γ point, dipole correction) then relaxed it for up to 12 steps, towards 0.12 eV/Å. Atoms tagged 0 stayed where the potentials put them, and those tagged 2 moved as one body. The undoped stacks' and crystalline oxides' values were calculated beforehand in the DFT code, with the same PAW files. A threshold shift is the vacuum step of a blank, which is the same stack with a layer of HfO₂, less this stack's.", "check_against_measurements": "This method missed its check: for six elements, differences between mean shifts were 0.32 V off, where 0.25 was allowed and predicting no change gives 0.44. That supports a large change's direction, and not its size. The other quantities are unchecked. No measured shift was compared for Ge. No measured shift was compared for Th.", "limits": "There is no silicon channel, gate metal or fixed charge, and the layer was put at the interface by hand. The potentials have no explicit long-range electrostatics. PET-MAD's energies favour large dipoles more than r²SCAN's do, so it probably exaggerates differences between layers. The slab's free faces can set its gap. The melt's height is fixed by an assumed volume for each oxide, which the added thickness mostly repeats.", "note": "This is one small glass. Its step scatters from glass to glass by 0.6 to 1.2 V, depending on the layer, so only the mean of many is a prediction. A state's shares are as the DFT code divides it among the atoms, and another division would give other shares.", "zero_of_the_shifts": "The blank only adds HfO₂ to HfO₂, which should shift nothing, yet its vacuum step lies 0.26 ± 0.05 V from that of the stack with no layer, for an unknown cause. So the zero of these shifts is unsure by about that much, and those from the blank were mostly more negative than the measured ones. This layer's mean shift is negative from the blank and positive from the stack with no layer, so the calculation doesn't show which way it moves a threshold.", "threshold_shift_of_all_cells_V": {"mean": -0.106, "standard_error": 0.07, "cells": 124, "mean_from_the_stack_with_no_layer": 0.166}, "r2SCAN": {"vacuum_step_hafnia_less_silica_eV": -1.036, "slab_gap_eV": 4.164, "highest_filled_state_shares": {"O": 0.95, "Si": 0.0, "Hf": 0.04, "Ge": 0.0, "Th": 0.0}, "lowest_empty_state_shares": {"O": 0.61, "Si": 0.04, "Hf": 0.05, "Ge": 0.25, "Th": 0.04}, "threshold_shift_V": -0.334, "largest_force_left_eV_per_angstrom": 0.113, "dopants": {"Ge": {"effective_coordination_number": 4.09, "oxygen_bond_angstrom": 1.765, "share_of_its_oxygens_on_Si": 0.37, "share_of_its_oxygens_on_Hf": 0.37}, "Th": {"effective_coordination_number": 5.82, "oxygen_bond_angstrom": 2.324, "share_of_its_oxygens_on_Si": 0.0, "share_of_its_oxygens_on_Hf": 0.83}}, "Si_O_Si_bridges": 44, "oxygens_on_one_Si": 8, "O_O_bonds": 0}, "structure_from_the_learned_potentials": {"cell_angstrom": [10.5, 10.5, 29.0], "elements": "O O Si O O O O Si Si O O Si O O O Si O O Si Si Si O O Si O O O Si O O Si Si O O O O O Si Si O O O Si Si O O Si O O Si O O O O O O O O O Si O Si Si O O O O Si Si O O Si Hf O O O Hf Hf O O O Hf O Hf O Hf Hf O O Hf Hf O O O O Hf O O O O Hf Hf O Hf Hf O O O O O O O O O Hf Hf Hf Hf O O O O O Hf O O Hf O O O O Hf O O O Hf Hf O O O Hf O O O Ge O Ge O O O O Th O Ge Ge O O O O Ge O O O O O Th O Ge", "tags": "100010111010110001101101111100110011101101010001000101011110010100001000112212121111212222222122211212122112112211121222122111111112122211221221111111111111111111111111", "positions_angstrom": [[10.358, 3.41, 9.652], [0.514, 7.755, 7.902], [7.578, 5.099, 5.941], [5.448, 2.96, 7.295], [9.333, 1.624, 11.036], [6.96, 9.418, 5.724], [5.753, 7.766, 14.657], [9.559, 4.606, 10.466], [2.658, 0.531, 9.381], [1.35, 4.02, 5.357], [3.624, 5.501, 16.574], [0.034, 3.964, 6.341], [1.248, 1.253, 9.7], [4.74, 9.19, 12.609], [3.249, 5.728, 5.587], [6.077, 6.374, 8.195], [7.47, 6.648, 5.367], [10.059, 5.155, 11.944], [10.226, 1.766, 9.701], [3.808, 7.034, 6.351], [7.901, 2.353, 11.325], [8.103, 3.897, 10.777], [5.039, 7.69, 5.522], [8.587, 9.048, 11.733], [1.486, 6.942, 11.942], [8.063, 9.65, 10.302], [6.82, 1.491, 10.459], [4.983, 4.933, 10.605], [6.71, 7.757, 7.628], [0.316, 5.029, 7.533], [6.809, 0.038, 9.679], [4.268, 9.372, 11.074], [4.504, 6.445, 7.725], [2.979, 3.756, 7.428], [9.506, 10.132, 12.525], [3.238, 0.1, 10.833], [9.763, 5.937, 9.537], [4.164, 3.02, 8.252], [10.45, 6.68, 12.403], [9.514, 7.729, 11.603], [4.05, 3.232, 5.104], [1.918, 6.21, 9.415], [5.555, 2.891, 5.689], [10.479, 0.239, 13.687], [9.461, 0.794, 8.535], [3.743, 1.508, 8.661], [9.966, 0.881, 7.005], [5.522, 9.647, 10.094], [0.534, 10.145, 6.693], [2.902, 4.169, 5.837], [2.411, 9.718, 8.432], [5.965, 5.982, 9.795], [6.595, 4.036, 5.177], [5.556, 4.166, 11.94], [0.008, 2.388, 6.729], [7.308, 8.531, 12.595], [2.505, 7.267, 14.634], [3.663, 5.62, 11.232], [3.467, 8.066, 10.571], [0.559, 6.25, 8.543], [9.084, 4.483, 5.775], [6.049, 8.924, 13.545], [1.488, 8.949, 7.347], [4.526, 3.795, 9.59], [8.576, 0.774, 6.195], [6.12, 1.372, 5.514], [6.996, 5.216, 7.476], [7.029, 0.372, 6.45], [2.598, 6.74, 10.793], [2.605, 8.134, 6.461], [6.599, 0.377, 8.074], [6.583, 7.89, 6.003], [1.766, 1.992, 18.224], [1.997, 2.023, 16.159], [6.508, 5.529, 23.888], [1.589, 0.281, 22.082], [4.402, 3.724, 19.813], [2.7, 9.028, 22.364], [8.325, 0.487, 18.295], [9.366, 3.779, 21.883], [8.402, 3.886, 18.172], [2.008, 5.357, 18.27], [6.033, 3.91, 14.626], [9.722, 3.787, 19.73], [4.066, 2.031, 23.852], [1.719, 9.181, 18.286], [0.114, 0.277, 23.469], [4.119, 0.281, 21.888], [9.314, 2.03, 23.843], [2.703, 2.03, 22.372], [7.95, 5.528, 22.36], [9.313, 5.533, 23.839], [6.509, 9.024, 23.888], [2.998, 1.967, 20.172], [1.257, 2.029, 23.896], [5.364, 0.275, 23.473], [4.116, 3.778, 21.889], [0.284, 5.693, 19.48], [3.037, 0.243, 18.172], [6.835, 3.776, 22.081], [4.201, 7.288, 19.752], [5.363, 7.276, 23.466], [1.044, 9.562, 14.006], [5.364, 3.777, 23.474], [7.952, 2.028, 22.366], [8.235, 5.486, 20.255], [2.953, 5.469, 20.193], [1.586, 3.779, 22.082], [5.458, 5.612, 19.977], [2.92, 9.088, 20.221], [9.364, 7.277, 21.877], [6.836, 0.277, 22.078], [0.49, 3.76, 17.934], [7.186, 5.504, 16.411], [6.945, 2.033, 18.593], [0.111, 3.778, 23.471], [6.925, 5.469, 18.574], [2.7, 5.53, 22.366], [1.256, 5.531, 23.89], [9.368, 0.282, 21.881], [5.388, 8.928, 19.812], [4.114, 7.276, 21.882], [6.509, 2.025, 23.892], [4.329, 0.283, 19.746], [8.262, 2.14, 20.204], [0.514, 0.367, 18.157], [9.694, 0.342, 19.711], [5.558, 2.007, 20.098], [3.068, 3.656, 18.314], [0.232, 8.869, 19.629], [5.742, 0.451, 18.165], [0.111, 7.278, 23.463], [8.266, 9.001, 20.195], [1.583, 7.279, 22.071], [4.066, 9.026, 23.838], [7.95, 9.027, 22.358], [5.435, 6.184, 15.794], [5.839, 3.751, 18.268], [6.834, 7.278, 22.071], [1.258, 9.025, 23.888], [9.544, 7.258, 19.841], [9.315, 9.029, 23.834], [4.064, 5.531, 23.844], [0.314, 2.11, 19.89], [2.509, 5.588, 15.175], [8.469, 6.973, 18.165], [7.499, 2.934, 14.53], [4.104, 5.413, 14.143], [1.551, 4.263, 14.463], [9.432, 0.591, 14.874], [10.344, 6.936, 14.06], [7.008, 9.023, 18.183], [7.284, 1.772, 15.876], [1.991, 2.528, 14.512], [7.798, 0.145, 15.302], [3.579, 2.582, 13.63], [0.896, 1.588, 13.475], [2.71, 7.324, 18.357], [1.102, 5.868, 16.451], [1.006, 8.098, 14.933], [6.462, 10.363, 14.189], [0.82, 8.552, 16.586], [5.582, 7.004, 17.776], [7.866, 9.182, 16.171], [8.96, 3.789, 14.824], [9.519, 5.104, 16.397], [7.561, 2.267, 12.911], [4.692, 3.913, 13.453]]}, "structure_after_r2SCAN": {"cell_angstrom": [10.5, 10.5, 29.0], "elements": "O O Si O O O O Si Si O O Si O O O Si O O Si Si Si O O Si O O O Si O O Si Si O O O O O Si Si O O O Si Si O O Si O O Si O O O O O O O O O Si O Si Si O O O O Si Si O O Si Hf O O O Hf Hf O O O Hf O Hf O Hf Hf O O Hf Hf O O O O Hf O O O O Hf Hf O Hf Hf O O O O O O O O O Hf Hf Hf Hf O O O O O Hf O O Hf O O O O Hf O O O Hf Hf O O O Hf O O O Ge O Ge O O O O Th O Ge Ge O O O O Ge O O O O O Th O Ge", "tags": "100010111010110001101101111100110011101101010001000101011110010100001000112212121111212222222122211212122112112211121222122111111112122211221221111111111111111111111111", "positions_angstrom": [[10.367, 3.388, 9.601], [0.514, 7.755, 7.902], [7.578, 5.099, 5.941], [5.448, 2.96, 7.295], [9.327, 1.636, 11.022], [6.96, 9.418, 5.724], [5.839, 7.734, 14.546], [9.556, 4.573, 10.404], [2.663, 0.526, 9.382], [1.35, 4.02, 5.357], [3.785, 5.39, 16.262], [0.034, 3.964, 6.341], [1.251, 1.236, 9.707], [4.757, 9.147, 12.556], [3.249, 5.728, 5.587], [6.077, 6.374, 8.195], [7.47, 6.648, 5.367], [10.071, 5.092, 11.88], [10.233, 1.751, 9.694], [3.808, 7.034, 6.351], [7.878, 2.349, 11.258], [8.093, 3.878, 10.68], [5.039, 7.69, 5.522], [8.613, 8.996, 11.616], [1.475, 6.918, 11.828], [8.076, 9.612, 10.201], [6.813, 1.457, 10.417], [5.028, 4.956, 10.556], [6.71, 7.757, 7.628], [0.316, 5.029, 7.533], [6.805, 0.007, 9.652], [4.273, 9.341, 11.034], [4.504, 6.445, 7.725], [2.979, 3.756, 7.428], [9.594, 10.055, 12.352], [3.245, 0.075, 10.824], [9.755, 5.924, 9.506], [4.164, 3.02, 8.252], [10.451, 6.627, 12.288], [9.495, 7.65, 11.489], [4.05, 3.232, 5.104], [1.942, 6.173, 9.358], [5.555, 2.891, 5.689], [10.565, 0.246, 13.466], [9.461, 0.794, 8.535], [3.743, 1.508, 8.661], [9.966, 0.881, 7.005], [5.521, 9.616, 10.053], [0.534, 10.145, 6.693], [2.902, 4.169, 5.837], [2.411, 9.718, 8.432], [6.0, 6.026, 9.788], [6.595, 4.036, 5.177], [5.687, 4.181, 11.824], [0.008, 2.388, 6.729], [7.335, 8.53, 12.494], [2.582, 7.258, 14.354], [3.69, 5.599, 11.178], [3.478, 8.044, 10.498], [0.559, 6.25, 8.543], [9.084, 4.483, 5.775], [6.09, 8.916, 13.46], [1.488, 8.949, 7.347], [4.556, 3.817, 9.556], [8.576, 0.774, 6.195], [6.12, 1.372, 5.514], [6.996, 5.216, 7.476], [7.029, 0.372, 6.45], [2.627, 6.714, 10.728], [2.605, 8.134, 6.461], [6.599, 0.377, 8.074], [6.583, 7.89, 6.003], [2.001, 1.874, 17.892], [2.14, 1.911, 15.82], [6.776, 5.4, 23.5], [1.857, 0.152, 21.694], [4.664, 3.576, 19.434], [2.968, 8.898, 21.976], [8.58, 0.346, 17.895], [9.634, 3.65, 21.495], [8.653, 3.791, 17.789], [2.256, 5.211, 17.931], [6.064, 3.898, 14.523], [9.973, 3.663, 19.351], [4.334, 1.902, 23.464], [1.98, 9.059, 18.003], [0.382, 0.148, 23.081], [4.387, 0.152, 21.5], [9.582, 1.901, 23.455], [2.971, 1.901, 21.984], [8.218, 5.399, 21.972], [9.581, 5.404, 23.451], [6.777, 8.894, 23.5], [3.26, 1.83, 19.798], [1.525, 1.9, 23.508], [5.632, 0.146, 23.085], [4.384, 3.648, 21.5], [0.524, 5.59, 19.115], [3.294, 0.113, 17.79], [7.103, 3.647, 21.693], [4.474, 7.152, 19.365], [5.631, 7.146, 23.078], [1.089, 9.567, 13.89], [5.632, 3.648, 23.086], [8.22, 1.898, 21.977], [8.497, 5.371, 19.878], [3.215, 5.335, 19.806], [1.854, 3.65, 21.694], [5.718, 5.46, 19.649], [3.191, 8.97, 19.844], [9.632, 7.148, 21.488], [7.104, 0.148, 21.69], [0.76, 3.651, 17.609], [7.394, 5.442, 16.078], [7.202, 1.899, 18.158], [0.379, 3.649, 23.083], [7.165, 5.33, 18.246], [2.968, 5.401, 21.978], [1.524, 5.402, 23.502], [9.636, 0.153, 21.493], [5.656, 8.802, 19.419], [4.382, 7.147, 21.494], [6.777, 1.896, 23.504], [4.604, 0.151, 19.348], [8.518, 2.021, 19.796], [0.775, 0.239, 17.828], [9.931, 0.224, 19.336], [5.819, 1.868, 19.679], [3.336, 3.509, 17.937], [0.497, 8.763, 19.342], [6.007, 0.295, 17.756], [0.379, 7.149, 23.075], [8.505, 8.869, 19.787], [1.851, 7.15, 21.683], [4.334, 8.897, 23.45], [8.218, 8.898, 21.97], [5.598, 6.042, 15.525], [6.094, 3.639, 17.886], [7.102, 7.148, 21.683], [1.526, 8.896, 23.5], [9.809, 7.151, 19.47], [9.583, 8.9, 23.445], [4.332, 5.402, 23.455], [0.563, 1.986, 19.538], [2.649, 5.57, 14.873], [8.722, 6.856, 17.784], [7.573, 2.968, 14.41], [4.214, 5.412, 13.847], [1.696, 4.22, 14.165], [9.492, 0.774, 14.566], [10.374, 6.893, 13.938], [7.26, 8.873, 17.781], [7.405, 1.77, 15.738], [2.101, 2.479, 14.207], [7.932, 0.158, 15.062], [3.704, 2.509, 13.365], [1.017, 1.546, 13.156], [2.953, 7.208, 18.008], [1.308, 5.807, 16.157], [1.085, 8.06, 14.744], [6.485, 10.366, 14.093], [0.89, 8.406, 16.407], [5.789, 6.864, 17.497], [8.181, 9.127, 15.776], [9.054, 3.806, 14.504], [9.709, 5.124, 16.079], [7.466, 2.246, 12.82], [4.78, 3.858, 13.278]]}, "run_times": ["melt and quench of 2 cells with the learned potential PET-MAD, 64 runs (168 atoms): 2,076 to 5,942 s each on 4 vCPUs (AMD EPYC, Intel Xeon).", "r²SCAN relaxation, 127 runs (168 atoms): 163 to 1,431 s each on 16 vCPUs (AMD EPYC, Intel Xeon).", "HSE06 single point, 4 runs (168 atoms): 518 to 877 s each on 16 vCPUs (AMD EPYC, Intel Xeon)."]}